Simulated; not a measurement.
{"defect": "a vacancy of O", "place": "3.0 Å into the orthorhombic HfO₂ from interface 2, orthorhombic HfO₂(100) over amorphous SiO₂", "stack": "orthorhombic HfO₂(100) on amorphous SiO₂", "series": ["the O vacancy in a stack of orthorhombic HfO₂(100) on amorphous SiO₂, by its depth at interface 2, orthorhombic HfO₂(100) over amorphous SiO₂"], "model": "The clean cell has 261 atoms and is 11.3 × 11.3 Å in the plane. It repeats 13 Å of orthorhombic HfO₂ and 13 Å of amorphous SiO₂, with no vacuum. The periodic stack has 13 Å of orthorhombic HfO₂(100), at its own lattice, and 13 Å of amorphous SiO₂, with two abrupt interfaces and no hydrogen. The crystal's longest axis is normal to the interfaces, so it is polarised along them, and not across them. The glass was melted and quenched between the crystal's faces, with springs to keep the crystal whole, on the learned potential NEP89, and then annealed on the learned potential PET-MAD, while a restraint kept the layers from polarising along the normal. This one was chosen from 8 that r²SCAN relaxed, by their energies, gaps, built-in fields and odd coordinations. r²SCAN aged it by keeping whichever of 210 local disturbances lowered it, and relaxed its atoms and its period. It is one model of many possible local structures.", "method": "Plane-wave PAW DFT in our DFT code, with waves that fade out about a cutoff of 510 eV and end at 561, the one k-point (¼, ¼, ¼) and 0.01 eV of Gaussian smearing. The meta-GGA r²SCAN and the screened hybrid HSE06 each relaxed all the atoms, at a fixed lattice. The learned potential PET-MAD, which knows no charge, relaxed 40 starts near this site and proposed 6 forms. Rough neutral single points, and then the relaxed states' orbitals, suggested which charges could be stable with the Fermi level between about -0.2 and 6.3 eV on HSE06's scale below. No charge past ±4 was tried, nor past ±2 in a cell that differs from the clean one only by an O atom or an added H. r²SCAN relaxed the likeliest forms, and some that were built by rule, with the charge +2, +1, 0, −1 or −2. In each charge that it held, it also relaxed any new form among the lowest two that another learned potential found from those forms and 32 or more distortions. That search had two rounds, whose starts and forms are counted together, repeats included. The second had more and other distortions, and handed up to twice as many forms to r²SCAN. HSE06 relaxed the lowest of them and further starts, with the charge +2, +1, 0, −1 or −2. Each charge's lowest state was then solved again, in every functional, with a free spin and a search for lower electronic states. A charge counts only if it stays at the defect. Its periodic images are removed by this study's own solution of Komsa and Pasquarello's model, with a Gaussian charge and a fitted dipole between layers of calculated permittivity, lined up at the far atoms. As a check, HSE06 relaxed each state again in a cell of twice the area, without that search. A layer's band edges are calculated apart, in the same functional on a k-mesh, and lined up by the potential at its inner atoms. They are the bulk material's, and lack a thin layer's confinement, though a monolayer's are those of the lone sheet. A crystal's have r²SCAN's shift from spin–orbit coupling, which nothing else has, and a glass's lie in the tails of its bands. No energy has vibrations or temperature.", "known_errors": "Against 10 measured levels of dangling bonds at Si and SiC under SiO₂, HSE06 was 0.58 eV off on average (28% of the gap). That failed our check, as it did no better between like cases than predicting no change. On Si its +1/0 levels were on average 0.31 eV too low (28%), and its 0/−1 levels 0.13 eV too high (12%). On SiC those of a C adatom over a second-layer C, which may not be the measured centre, were 2.01 eV too high (62%). Against 46 measured levels of main-group defects in bulk crystals, placed in the middle of such stacks' channels, HSE06 gave a value for 43, and was 0.13 eV off on average (7% of the gap). That missed our marks, but beat predicting no change between like cases. Against 24 measured levels of transition metals placed likewise, HSE06 was 0.18 eV off on average (13% of the gap). That passed our check. Against 9 measured levels in insulators, which are less surely assigned, HSE06 gave a value for 7, and was 0.54 eV off on average (8% of the insulator's calculated gap), mostly too low. That missed our marks, but beat predicting no change between like cases. Against 36 measured valence offsets at insulators, HSE06 was 0.73 eV off on average (36% of their size), mostly too low. That missed our marks, but beat predicting no change between like cases. HSE06's isotropic hyperfine couplings were a median of 22% from 9 measured ones. That missed our marks, but beat predicting no change between like cases. This stack's HSE06 barrier for holes from orthorhombic HfO₂ into amorphous SiO₂, as a mean over its interfaces, is 0.52 eV (52%) under the median of 2 laboratories' measurements. A 4×4 k-mesh moved r²SCAN's formation energies of seven defects by up to 0.03 eV (about 1%) in a stack on Si that is 12 Å wide, and a Si vacancy's by 0.18 eV (about 5%) in one of 11 Å. The search for forms had one round unless the method says two, and it can miss a lower one, above all in a glass. After one round, a harder search put some charge over 0.1 eV lower in r²SCAN in 18 of 70 random defects, by 0.55 eV on average (19% of those formation energies) and up to 1.3. After two, a third round did so in 8 of 50 others, by 0.47 eV on average (23% of those formation energies) and up to 1.0. A state with fewer than two unpaired electrons had our DFT code's light search for lower electronic states, and its standard one lowered none of 180 such states. In 139 defects, VASP's r²SCAN levels on the same structures differed by 0.02 eV on average (0.8% of the first layer's HSE06 gap).", "notes": ["In HSE06's charge +2 every held start rebonded, so that the defect left the site at which it was made, or spread into the glass. A level to a charge that stayed includes that rearrangement, which needn't be undone when the carrier returns.", "In r²SCAN charge +2 lies 0.77 eV lower, by its relaxation alone, once the defect has moved to a site nearby, which isn't counted here.", "In charge +2 the atoms ended in different forms in HSE06 and r²SCAN, so part of their difference is one of structure."], "conventions": "Edges, levels and orbitals count from each functional's own valence edge of orthorhombic HfO₂, where that layer comes nearest to the defect. A formation energy has the Fermi level there, and exchanges atoms with O₂ molecules. Atoms keep their numbers in the clean stack. The near atoms' places count from the defect's centre, with z across the layers. Each is at its periodic image nearest that, so a bond may cross the cell's edge. An IAO charge is an atom's charge in our DFT code's intrinsic atomic orbitals. A distortion includes any shift of whole layers against each other, which so small a cell can exaggerate.", "the_site_in_the_clean_stack_in_HSE06": {"atoms": [{"atom": "O93", "bonds_angstrom": ["Hf 2.113", "Hf 2.144", "Hf 2.147", "Hf 2.646"], "bond_angles_degrees": [87.4, 91.8, 93.5, 106.7, 125.0, 128.2], "iao_charge": -0.79}], "distances_between_its_neighbours_angstrom": [3.33, 3.44, 3.46, 3.48, 3.78, 3.83]}, "band_edges_eV": {"HSE06": {"orthorhombic HfO₂": {"valence": 0.0, "conduction": 6.03}, "amorphous SiO₂": {"valence": -0.41, "conduction": 7.06}}, "HISS": {"orthorhombic HfO₂": {"valence": 0.0, "conduction": 6.91}, "amorphous SiO₂": {"valence": -0.44, "conduction": 8.11}}, "TASK": {"orthorhombic HfO₂": {"valence": 0.0, "conduction": 5.81}, "amorphous SiO₂": {"valence": -0.39, "conduction": 8.11}}, "r²SCAN": {"orthorhombic HfO₂": {"valence": 0.0, "conduction": 4.89}, "amorphous SiO₂": {"valence": -0.33, "conduction": 6.03}}, "G₀W₀ from HSE06, in the bulk crystal, on HSE06's scale, with no like correction to the defect's levels": {"known_error": "G₀W₀'s edges aren't shown to be better than the hybrids'. It has no vertex terms or vibrations, its gap of Si is 1.41 eV, or 26% over the 1.12 measured at room temperature, and a start from r²SCAN made seven crystals' gaps 6 to 15% narrower.", "orthorhombic HfO₂": {"valence": -0.82, "conduction": 6.08}}}, "lowest held charges as the Fermi level rises through the gap of orthorhombic HfO₂": {"HSE06": ["+2", "0", "−2"], "HISS": ["+2", "0", "−2"], "TASK": ["+2", "0", "−2"], "r²SCAN": ["+2", "+1", "0", "−2"]}, "charge_transition_levels": [{"charges": "+2/+1", "eV": {"HSE06": 4.57, "HISS": 5.31, "TASK": 3.91, "r²SCAN": 3.14}, "against orthorhombic HfO₂": {"in the gap": ["HSE06", "HISS", "TASK", "r²SCAN"]}, "in_HSE06": {"both_charges_can_be_the_lowest": false, "mass_weighted_distortion_angstrom_root_u": 11.8, "note": "The two charges differ in their bonds, so the distortion and any relaxation energy include that rebonding, which may have a barrier.", "from the edges of orthorhombic HfO₂, eV": {"over_valence": 4.57, "under_conduction": 1.46}, "from the edges of amorphous SiO₂, eV": {"over_valence": 4.98, "under_conduction": 2.49}, "at the fixed atoms of charge +2": {"vertical_level_eV": 5.63}, "at the fixed atoms of charge +1": {"vertical_level_eV": 2.55}, "eV in a cell of twice the area": 4.58}}, {"charges": "+2/0", "eV": {"HSE06": 4.29, "HISS": 5.0, "TASK": 3.79, "r²SCAN": 3.21}, "against orthorhombic HfO₂": {"in the gap": ["HSE06", "HISS", "TASK", "r²SCAN"]}, "in_HSE06": {"both_charges_can_be_the_lowest": true, "mass_weighted_distortion_angstrom_root_u": 12.1, "note": "The two charges differ in their bonds, so the distortion and any relaxation energy include that rebonding, which may have a barrier.", "from the edges of orthorhombic HfO₂, eV": {"over_valence": 4.29, "under_conduction": 1.74}, "from the edges of amorphous SiO₂, eV": {"over_valence": 4.7, "under_conduction": 2.77}, "eV in a cell of twice the area": 4.29}}, {"charges": "+1/0", "eV": {"HSE06": 4.02, "HISS": 4.7, "TASK": 3.67, "r²SCAN": 3.27}, "against orthorhombic HfO₂": {"in the gap": ["HSE06", "HISS", "TASK", "r²SCAN"]}, "in_HSE06": {"both_charges_can_be_the_lowest": false, "mass_weighted_distortion_angstrom_root_u": 4.0, "from the edges of orthorhombic HfO₂, eV": {"over_valence": 4.02, "under_conduction": 2.01}, "from the edges of amorphous SiO₂, eV": {"over_valence": 4.43, "under_conduction": 3.05}, "at the fixed atoms of charge +1": {"vertical_level_eV": 5.11, "relaxation_energy_eV": 1.1}, "at the fixed atoms of charge 0": {"vertical_level_eV": 2.83, "relaxation_energy_eV": 1.18}, "eV in a cell of twice the area": 3.99}}, {"charges": "0/−1", "eV": {"HSE06": 5.36, "HISS": 6.11, "TASK": 5.05, "r²SCAN": 4.51}, "against orthorhombic HfO₂": {"in the gap": ["HSE06", "HISS", "TASK", "r²SCAN"]}, "in_HSE06": {"both_charges_can_be_the_lowest": false, "mass_weighted_distortion_angstrom_root_u": 4.7, "from the edges of orthorhombic HfO₂, eV": {"over_valence": 5.36, "under_conduction": 0.67}, "from the edges of amorphous SiO₂, eV": {"over_valence": 5.77, "under_conduction": 1.7}, "at the fixed atoms of charge 0": {"vertical_level_eV": 6.16, "relaxation_energy_eV": 0.79}, "at the fixed atoms of charge −1": {"vertical_level_eV": 4.28, "relaxation_energy_eV": 1.09}, "eV in a cell of twice the area": 5.37}}, {"charges": "0/−2", "eV": {"HSE06": 5.22, "HISS": 5.98, "TASK": 4.89, "r²SCAN": 4.39}, "against orthorhombic HfO₂": {"in the gap": ["HSE06", "HISS", "TASK", "r²SCAN"]}, "in_HSE06": {"both_charges_can_be_the_lowest": true, "mass_weighted_distortion_angstrom_root_u": 11.0, "note": "The two charges differ in their bonds, so the distortion and any relaxation energy include that rebonding, which may have a barrier.", "from the edges of orthorhombic HfO₂, eV": {"over_valence": 5.22, "under_conduction": 0.81}, "from the edges of amorphous SiO₂, eV": {"over_valence": 5.63, "under_conduction": 1.84}, "eV in a cell of twice the area": 5.22}}, {"charges": "−1/−2", "eV": {"HSE06": 5.08, "HISS": 5.85, "TASK": 4.73, "r²SCAN": 4.27}, "against orthorhombic HfO₂": {"in the gap": ["HSE06", "HISS", "TASK", "r²SCAN"]}, "in_HSE06": {"both_charges_can_be_the_lowest": false, "mass_weighted_distortion_angstrom_root_u": 12.3, "note": "The two charges differ in their bonds, so the distortion and any relaxation energy include that rebonding, which may have a barrier.", "from the edges of orthorhombic HfO₂, eV": {"over_valence": 5.08, "under_conduction": 0.95}, "from the edges of amorphous SiO₂, eV": {"over_valence": 5.49, "under_conduction": 1.98}, "at the fixed atoms of charge −1": {"vertical_level_eV": 6.09, "relaxation_energy_eV": 1.0}, "at the fixed atoms of charge −2": {"vertical_level_eV": 4.03, "relaxation_energy_eV": 1.06}, "eV in a cell of twice the area": 5.07}}], "U = E(q+1) + E(q−1) − 2E(q), in eV, by q": {"+1": {"r²SCAN": 0.12}, "0": {"HSE06": 1.35, "HISS": 1.41, "TASK": 1.38, "r²SCAN": 1.24}, "−1": {"HSE06": -0.28, "HISS": -0.26, "TASK": -0.31, "r²SCAN": -0.24}}, "charge_states": [{"charge": "+2", "formation_energy_eV": {"HSE06": -2.35, "HISS": -3.34, "r²SCAN": 0.13}, "in_HSE06": {"net_spin_moment_mu_B": 0, "atoms": [{"atom": "Hf19", "bonds_angstrom": {"O114": 2.079, "O52": 2.09, "O87": 2.121, "O68": 2.139, "O76": 2.147, "O109": 2.186, "O136": 2.266}, "iao_charge": 1.56, "iao_charge_in_the_clean_stack": 1.54}, {"atom": "Hf8", "bonds_angstrom": {"O122": 2.036, "O110": 2.041, "O111": 2.078, "O136": 2.098, "O227": 2.156, "O261": 2.193}, "iao_charge": 1.6, "iao_charge_in_the_clean_stack": 1.55}, {"atom": "Hf12", "bonds_angstrom": {"O86": 2.038, "O74": 2.079, "O108": 2.136, "O129": 2.15, "O69": 2.15, "O111": 2.213, "O136": 2.394}, "iao_charge": 1.56, "iao_charge_in_the_clean_stack": 1.55}, {"atom": "Hf3", "bonds_angstrom": {"O114": 2.004, "O129": 2.015, "O216": 2.04, "O139": 2.054, "O102": 2.055, "O136": 2.284}, "iao_charge": 1.55, "iao_charge_in_the_clean_stack": 1.54}], "distances_across_the_defect_angstrom": {"Hf12–Hf3": 3.38, "Hf19–Hf3": 3.43, "Hf8–Hf12": 3.49, "Hf8–Hf3": 3.79, "Hf19–Hf12": 3.88, "Hf19–Hf8": 3.92}, "new_bonds_angstrom": {"Hf12–O136": 2.39, "Hf19–O136": 2.27}, "largest_move_of_a_host_atom_angstrom": {"within 5 Å": 2.18, "beyond": 0.24}, "localised_orbitals": [{"eV": 5.35, "spin": "both", "filling": 0.0, "share_on_the_near_atoms": 0.58, "largest_shares": {"Hf8": 0.21, "Hf3": 0.1, "O136": 0.08, "Hf12": 0.05}}, {"eV": 5.56, "spin": "both", "filling": 0.0, "share_on_the_near_atoms": 0.46, "largest_shares": {"Hf8": 0.18, "Hf1": 0.07, "Hf2": 0.04, "O136": 0.04}}, {"eV": 5.73, "spin": "both", "filling": 0.0, "share_on_the_near_atoms": 0.42, "largest_shares": {"Hf8": 0.14, "Hf12": 0.09, "Hf2": 0.05, "Hf7": 0.04}}], "included_correction_for_periodic_images_eV": 0.09, "near_atoms_angstrom": {"O136": [-0.18, 0.18, -0.45], "Hf12": [1.77, 1.12, 0.59], "Hf19": [-1.96, 0.11, 0.94], "Hf8": [0.65, -1.4, -1.56], "O111": [2.33, -0.68, -0.56], "O52": [-0.63, 0.29, 2.55], "Hf3": [-0.68, 2.14, -1.51], "O74": [1.93, -0.41, 1.98], "O129": [1.32, 2.14, -1.26], "O114": [-2.3, 1.62, -0.44], "O86": [0.46, 2.52, 1.3], "O122": [-1.12, -2.35, -1.23], "O87": [-1.81, -1.96, 1.41], "O110": [1.1, -2.93, -0.29], "O109": [-3.31, -0.62, -0.61], "Hf17": [2.63, -2.18, 1.04], "Hf13": [-0.8, -3.49, 0.6], "O227": [1.88, -0.61, -3.14], "O76": [-2.59, 1.84, 2.04], "O108": [3.55, 1.6, -0.48], "O102": [-1.14, 3.84, -0.44], "O216": [-2.08, 1.8, -2.95], "O69": [3.08, 1.84, 2.12], "O68": [-3.65, -0.42, 2.14], "O261": [1.45, -3.01, -2.81], "O139": [-0.23, 3.67, -2.81]}}, "change of HSE06's formation energy in a cell of twice the area, eV": 0.01}, {"charge": "+1", "formation_energy_eV": {"HSE06": 2.22, "HISS": 1.97, "r²SCAN": 3.27}, "in_HSE06": {"net_spin_moment_mu_B": 1, "atoms": [{"atom": "Hf19", "bonds_angstrom": {"O114": 1.984, "O52": 2.076, "O68": 2.085, "O87": 2.118, "O76": 2.168, "O109": 2.215}, "iao_charge": 1.41, "iao_charge_in_the_clean_stack": 1.54}, {"atom": "Hf8", "bonds_angstrom": {"O136": 1.911, "O122": 2.079, "O111": 2.106, "O261": 2.188, "O110": 2.235, "O227": 2.237}, "iao_charge": 1.43, "iao_charge_in_the_clean_stack": 1.55}, {"atom": "Hf12", "bonds_angstrom": {"O86": 2.031, "O74": 2.082, "O69": 2.121, "O129": 2.124, "O108": 2.129, "O111": 2.215}, "iao_charge": 1.43, "iao_charge_in_the_clean_stack": 1.55}, {"atom": "Hf3", "bonds_angstrom": {"O136": 1.949, "O114": 1.963, "O129": 2.037, "O139": 2.06, "O216": 2.079, "O102": 2.365}, "iao_charge": 1.5, "iao_charge_in_the_clean_stack": 1.54}, {"atom": "Hf10", "bonds_angstrom": {"O143": 2.037, "O203": 2.04, "O125": 2.12, "O150": 2.129, "O216": 2.226, "O109": 2.325, "O95": 2.371}, "iao_charge": 1.64, "iao_charge_in_the_clean_stack": 1.65}, {"atom": "O114", "bonds_angstrom": {"Hf3": 1.963, "Hf19": 1.984, "Hf14": 2.179}, "bond_angles_degrees": [110.3, 112.8, 134.4], "iao_charge": -0.72, "iao_charge_in_the_clean_stack": -0.74}], "distances_across_the_defect_angstrom": {"Hf12–Hf3": 3.54, "Hf8–Hf3": 3.56, "Hf19–Hf3": 3.64, "Hf8–Hf12": 3.67, "Hf19–Hf12": 4.0, "Hf19–Hf8": 4.06}, "broken_bonds_angstrom": {"Hf10–O114": 3.14}, "largest_move_of_a_host_atom_angstrom": {"within 5 Å": 0.29, "beyond": 0.09}, "hirshfeld_spins": {"Hf19": 0.21, "Hf8": 0.2, "Hf12": 0.2, "Hf3": 0.05}, "hyperfine_couplings_MHz": [{"atom": "Hf19", "isotope": "Hf-177", "isotropic": 105.2, "principal_values": [96.6, 98.1, 120.9]}, {"atom": "Hf12", "isotope": "Hf-177", "isotropic": 77.0, "principal_values": [69.5, 70.9, 90.7]}, {"atom": "Hf8", "isotope": "Hf-177", "isotropic": 69.0, "principal_values": [64.1, 65.5, 77.4]}, {"atom": "O111", "isotope": "O-17", "isotropic": -16.4, "principal_values": [-27.4, -11.0, -10.9]}], "localised_orbitals": [{"eV": 3.0, "spin": "up", "filling": 1.0, "share_on_the_near_atoms": 0.9, "largest_shares": {"Hf19": 0.17, "Hf12": 0.15, "Hf8": 0.15, "O111": 0.08}}, {"eV": 4.84, "spin": "down", "filling": 0.0, "share_on_the_near_atoms": 0.85, "largest_shares": {"Hf8": 0.15, "Hf12": 0.15, "Hf19": 0.15, "O111": 0.06}}, {"eV": 5.74, "spin": "up", "filling": 0.0, "share_on_the_near_atoms": 0.58, "largest_shares": {"Hf12": 0.13, "Hf8": 0.11, "Hf2": 0.05, "Hf13": 0.05}}, {"eV": 5.87, "spin": "up", "filling": 0.0, "share_on_the_near_atoms": 0.38, "largest_shares": {"Hf12": 0.16, "Hf7": 0.06, "Hf19": 0.05, "Hf1": 0.04}}], "included_correction_for_periodic_images_eV": 0.01, "near_atoms_angstrom": {"Hf19": [-1.97, 0.05, 1.05], "Hf12": [1.84, 1.18, 0.65], "Hf8": [0.63, -1.32, -1.75], "O136": [-0.42, 0.17, -2.34], "O111": [2.25, -0.59, -0.62], "O114": [-1.84, 1.57, -0.22], "O52": [-0.61, 0.27, 2.61], "Hf3": [-0.66, 2.0, -1.72], "O129": [1.27, 2.22, -1.11], "O74": [1.98, -0.4, 2.0], "O122": [-1.07, -2.39, -1.24], "O86": [0.56, 2.54, 1.45], "O87": [-1.84, -2.03, 1.43], "O110": [1.19, -2.97, -0.35], "O109": [-3.3, -0.54, -0.62], "Hf17": [2.62, -2.16, 0.99], "Hf13": [-0.69, -3.46, 0.56], "O76": [-2.59, 1.83, 2.13], "O227": [2.1, -0.6, -3.28], "O108": [3.6, 1.62, -0.47], "O102": [-1.13, 3.91, -0.41], "O216": [-2.43, 2.04, -2.8], "O69": [3.18, 1.84, 2.16], "O68": [-3.65, -0.45, 2.19], "O261": [1.47, -2.96, -2.92], "Hf14": [-2.85, 3.32, 0.59], "O139": [-0.37, 3.71, -2.83], "Hf10": [-4.25, 0.95, -2.13], "O143": [-3.43, -0.4, -3.42], "O95": [-4.49, 2.11, -0.08], "O125": [5.54, -0.27, -1.2], "O203": [-4.99, 2.77, -2.69], "O150": [5.29, 0.8, -3.39]}}, "change of HSE06's formation energy in a cell of twice the area, eV": 0.02}, {"charge": "0", "formation_energy_eV": {"HSE06": 6.24, "HISS": 6.67, "r²SCAN": 6.54}, "in_HSE06": {"net_spin_moment_mu_B": 0, "atoms": [{"atom": "Hf19", "bonds_angstrom": {"O114": 1.997, "O52": 2.089, "O87": 2.137, "O68": 2.166, "O76": 2.197, "O109": 2.23}, "iao_charge": 1.35, "iao_charge_in_the_clean_stack": 1.54}, {"atom": "Hf8", "bonds_angstrom": {"O136": 1.911, "O122": 2.072, "O111": 2.14, "O261": 2.279, "O227": 2.293, "O110": 2.304}, "iao_charge": 1.29, "iao_charge_in_the_clean_stack": 1.55}, {"atom": "Hf12", "bonds_angstrom": {"O86": 2.047, "O74": 2.104, "O129": 2.112, "O108": 2.169, "O111": 2.206, "O69": 2.223}, "iao_charge": 1.33, "iao_charge_in_the_clean_stack": 1.55}, {"atom": "Hf3", "bonds_angstrom": {"O136": 1.95, "O114": 1.97, "O129": 2.041, "O216": 2.094, "O139": 2.094, "O102": 2.436}, "iao_charge": 1.42, "iao_charge_in_the_clean_stack": 1.54}], "distances_across_the_defect_angstrom": {"Hf8–Hf3": 3.36, "Hf12–Hf3": 3.44, "Hf8–Hf12": 3.46, "Hf19–Hf3": 3.5, "Hf19–Hf12": 3.8, "Hf19–Hf8": 3.82}, "largest_move_of_a_host_atom_angstrom": {"within 5 Å": 0.12, "beyond": 0.04}, "localised_orbitals": [{"eV": 3.22, "spin": "both", "filling": 1.0, "share_on_the_near_atoms": 0.9, "largest_shares": {"Hf8": 0.19, "Hf12": 0.17, "Hf19": 0.17, "O111": 0.05}}, {"eV": 5.89, "spin": "both", "filling": 0.0, "share_on_the_near_atoms": 0.64, "largest_shares": {"Hf8": 0.11, "Hf12": 0.1, "Hf3": 0.06, "Hf13": 0.05}}], "included_correction_for_periodic_images_eV": 0.0, "near_atoms_angstrom": {"Hf19": [-1.87, 0.06, 0.99], "Hf8": [0.57, -1.21, -1.66], "Hf12": [1.75, 1.12, 0.6], "O111": [2.34, -0.63, -0.61], "O114": [-1.99, 1.57, -0.31], "O136": [-0.46, 0.15, -2.52], "Hf3": [-0.66, 1.91, -1.72], "O52": [-0.62, 0.27, 2.64], "O129": [1.28, 2.21, -1.15], "O74": [1.98, -0.42, 2.01], "O122": [-1.07, -2.4, -1.26], "O86": [0.52, 2.52, 1.44], "O87": [-1.83, -2.04, 1.43], "O110": [1.19, -2.98, -0.32], "O109": [-3.28, -0.57, -0.62], "Hf17": [2.62, -2.16, 0.98], "Hf13": [-0.69, -3.45, 0.56], "O76": [-2.56, 1.82, 2.1], "O227": [2.11, -0.57, -3.24], "O108": [3.58, 1.62, -0.47], "O102": [-1.14, 3.9, -0.39], "O68": [-3.62, -0.45, 2.17], "O69": [3.16, 1.83, 2.17], "O216": [-2.43, 2.03, -2.83], "O261": [1.44, -2.93, -2.89], "O139": [-0.36, 3.67, -2.81]}}, "change of HSE06's formation energy in a cell of twice the area, eV": 0.0}, {"charge": "−1", "formation_energy_eV": {"HSE06": 11.6, "HISS": 12.78, "r²SCAN": 11.05}, "in_HSE06": {"net_spin_moment_mu_B": 1, "atoms": [{"atom": "Hf19", "bonds_angstrom": {"O114": 2.094, "O52": 2.117, "O87": 2.16, "O109": 2.21, "O76": 2.264, "O68": 2.289}, "iao_charge": 1.23, "iao_charge_in_the_clean_stack": 1.54}, {"atom": "Hf8", "bonds_angstrom": {"O136": 1.913, "O122": 2.077, "O111": 2.131, "O261": 2.284, "O110": 2.325, "O227": 2.344}, "iao_charge": 1.24, "iao_charge_in_the_clean_stack": 1.55}, {"atom": "Hf12", "bonds_angstrom": {"O86": 2.048, "O129": 2.103, "O74": 2.128, "O108": 2.203, "O111": 2.208, "O69": 2.318}, "iao_charge": 1.29, "iao_charge_in_the_clean_stack": 1.55}, {"atom": "Hf3", "bonds_angstrom": {"O136": 1.961, "O114": 2.02, "O129": 2.05, "O216": 2.108, "O139": 2.123, "O102": 2.357}, "iao_charge": 1.35, "iao_charge_in_the_clean_stack": 1.54}], "distances_across_the_defect_angstrom": {"Hf12–Hf3": 3.35, "Hf19–Hf3": 3.35, "Hf8–Hf3": 3.38, "Hf8–Hf12": 3.41, "Hf19–Hf12": 3.62, "Hf19–Hf8": 3.64}, "largest_move_of_a_host_atom_angstrom": {"within 5 Å": 0.24, "beyond": 0.06}, "hirshfeld_spins": {"Hf19": 0.24, "Hf8": 0.13, "Hf3": 0.11, "Hf13": 0.1}, "hyperfine_couplings_MHz": [{"atom": "Hf8", "isotope": "Hf-177", "isotropic": 34.5, "principal_values": [29.5, 33.4, 40.7]}, {"atom": "Hf19", "isotope": "Hf-177", "isotropic": -27.6, "principal_values": [-37.6, -26.8, -18.5]}, {"atom": "Hf3", "isotope": "Hf-177", "isotropic": 18.8, "principal_values": [13.2, 16.6, 26.7]}, {"atom": "Hf12", "isotope": "Hf-177", "isotropic": 10.7, "principal_values": [7.7, 10.3, 14.2]}], "localised_orbitals": [{"eV": 2.85, "spin": "up", "filling": 1.0, "share_on_the_near_atoms": 0.9, "largest_shares": {"Hf19": 0.21, "Hf12": 0.17, "Hf8": 0.17, "Hf3": 0.07}}, {"eV": 3.23, "spin": "down", "filling": 1.0, "share_on_the_near_atoms": 0.9, "largest_shares": {"Hf19": 0.21, "Hf12": 0.2, "Hf8": 0.17, "Hf3": 0.07}}, {"eV": 4.65, "spin": "up", "filling": 1.0, "share_on_the_near_atoms": 0.85, "largest_shares": {"Hf19": 0.2, "Hf8": 0.11, "Hf12": 0.09, "Hf3": 0.09}}, {"eV": 5.8, "spin": "down", "filling": 0.0, "share_on_the_near_atoms": 0.77, "largest_shares": {"Hf19": 0.14, "Hf8": 0.11, "Hf12": 0.09, "Hf3": 0.08}}, {"eV": 6.23, "spin": "up", "filling": 0.0, "share_on_the_near_atoms": 0.38, "largest_shares": {"Hf12": 0.12, "Hf19": 0.06, "Hf7": 0.04, "Hf1": 0.03}}, {"eV": 6.33, "spin": "up", "filling": 0.0, "share_on_the_near_atoms": 0.39, "largest_shares": {"Hf19": 0.11, "Hf12": 0.07, "Hf28": 0.04, "Hf8": 0.03}}], "included_correction_for_periodic_images_eV": 0.02, "near_atoms_angstrom": {"Hf19": [-1.78, 0.01, 0.88], "Hf12": [1.66, 1.11, 0.58], "Hf8": [0.55, -1.26, -1.62], "O111": [2.31, -0.65, -0.58], "O136": [-0.5, 0.1, -2.46], "Hf3": [-0.69, 1.89, -1.68], "O52": [-0.59, 0.26, 2.61], "O114": [-2.28, 1.51, -0.5], "O129": [1.27, 2.21, -1.17], "O74": [1.98, -0.42, 2.03], "O122": [-1.07, -2.52, -1.32], "O86": [0.58, 2.59, 1.5], "O87": [-1.89, -2.08, 1.43], "O110": [1.23, -3.07, -0.32], "O109": [-3.26, -0.68, -0.61], "Hf17": [2.61, -2.16, 0.98], "Hf13": [-0.68, -3.42, 0.55], "O76": [-2.5, 1.81, 2.04], "O227": [2.12, -0.56, -3.21], "O108": [3.54, 1.59, -0.45], "O102": [-1.13, 3.8, -0.37], "O68": [-3.61, -0.44, 2.17], "O69": [3.16, 1.82, 2.2], "O216": [-2.38, 2.0, -2.92], "O261": [1.45, -2.94, -2.87], "O139": [-0.34, 3.66, -2.8]}}, "change of HSE06's formation energy in a cell of twice the area, eV": 0.0}, {"charge": "−2", "formation_energy_eV": {"HSE06": 16.69, "HISS": 18.63, "r²SCAN": 15.32}, "in_HSE06": {"net_spin_moment_mu_B": 0, "atoms": [{"atom": "Hf19", "bonds_angstrom": {"O114": 1.982, "O52": 2.083, "O87": 2.153, "O68": 2.161, "O76": 2.241, "O109": 2.245}, "iao_charge": 1.36, "iao_charge_in_the_clean_stack": 1.54}, {"atom": "Hf8", "bonds_angstrom": {"O136": 1.962, "O122": 2.155, "O111": 2.224, "O227": 2.251, "O110": 2.325, "O261": 2.493}, "iao_charge": 1.01, "iao_charge_in_the_clean_stack": 1.55}, {"atom": "Hf12", "bonds_angstrom": {"O86": 2.104, "O108": 2.162, "O129": 2.168, "O74": 2.171, "O111": 2.193, "O69": 2.484}, "iao_charge": 1.1, "iao_charge_in_the_clean_stack": 1.55}, {"atom": "Hf3", "bonds_angstrom": {"O114": 1.993, "O139": 2.033, "O136": 2.065, "O216": 2.148, "O129": 2.205, "O102": 2.631}, "iao_charge": 1.29, "iao_charge_in_the_clean_stack": 1.54}, {"atom": "Hf9", "bonds_angstrom": {"O248": 2.06, "O123": 2.097, "O102": 2.116, "O188": 2.12, "O230": 2.162, "O91": 2.209, "O112": 2.232}, "iao_charge": 1.61, "iao_charge_in_the_clean_stack": 1.64}, {"atom": "O139", "bonds_angstrom": {"Si158": 1.595, "Hf3": 2.033}, "bond_angles_degrees": [158.8], "iao_charge": -0.9, "iao_charge_in_the_clean_stack": -0.87}, {"atom": "Hf10", "bonds_angstrom": {"O143": 2.042, "O203": 2.042, "O125": 2.132, "O150": 2.139, "O216": 2.252, "O109": 2.3, "O95": 2.355}, "iao_charge": 1.63, "iao_charge_in_the_clean_stack": 1.65}, {"atom": "O114", "bonds_angstrom": {"Hf19": 1.982, "Hf3": 1.993, "Hf14": 2.138}, "bond_angles_degrees": [113.7, 122.3, 122.4], "iao_charge": -0.71, "iao_charge_in_the_clean_stack": -0.74}], "distances_across_the_defect_angstrom": {"Hf8–Hf3": 3.1, "Hf8–Hf12": 3.15, "Hf12–Hf3": 3.16, "Hf19–Hf3": 3.48, "Hf19–Hf12": 3.69, "Hf19–Hf8": 3.73}, "new_bonds_angstrom": {"Hf4–O136": 2.47, "Hf18–O129": 2.26}, "broken_bonds_angstrom": {"Hf9–O139": 3.29, "Hf10–O114": 3.2}, "largest_move_of_a_host_atom_angstrom": {"within 5 Å": 0.76, "beyond": 0.33}, "localised_orbitals": [{"eV": 3.07, "spin": "both", "filling": 1.0, "share_on_the_near_atoms": 0.9, "largest_shares": {"Hf12": 0.24, "Hf8": 0.22, "Hf3": 0.12, "Hf19": 0.1}}, {"eV": 4.37, "spin": "both", "filling": 1.0, "share_on_the_near_atoms": 0.8, "largest_shares": {"Hf8": 0.2, "Hf12": 0.15, "Hf3": 0.12, "Hf19": 0.07}}, {"eV": 6.31, "spin": "both", "filling": 0.0, "share_on_the_near_atoms": 0.5, "largest_shares": {"Hf12": 0.15, "Hf3": 0.07, "Hf8": 0.04, "Hf13": 0.04}}], "included_correction_for_periodic_images_eV": 0.08, "near_atoms_angstrom": {"Hf12": [1.65, 1.0, 0.46], "Hf8": [0.59, -1.19, -1.53], "Hf19": [-1.86, 0.01, 1.01], "O114": [-1.8, 1.58, -0.2], "Hf3": [-0.52, 1.7, -1.73], "O136": [-0.95, -0.24, -2.29], "O111": [2.51, -0.77, -0.5], "O52": [-0.68, 0.2, 2.72], "O86": [0.48, 2.35, 1.58], "O74": [1.98, -0.41, 2.09], "O122": [-1.05, -2.56, -1.21], "O129": [1.12, 2.75, -0.7], "O87": [-1.88, -2.1, 1.44], "O110": [1.25, -3.05, -0.3], "O109": [-3.3, -0.49, -0.64], "Hf17": [2.62, -2.17, 1.02], "Hf13": [-0.63, -3.48, 0.6], "O76": [-2.58, 1.82, 2.13], "O227": [2.0, -0.66, -3.19], "O108": [3.49, 1.62, -0.5], "O102": [-1.19, 3.92, -0.49], "O216": [-2.38, 1.95, -2.78], "O68": [-3.62, -0.46, 2.18], "O69": [3.22, 1.84, 2.2], "O139": [0.08, 3.09, -3.07], "Hf14": [-2.87, 3.28, 0.53], "O261": [1.45, -3.09, -2.89], "Hf10": [-4.29, 0.95, -2.13], "O95": [-4.53, 2.1, -0.08], "O143": [-3.52, -0.32, -3.53], "O91": [-2.32, -4.65, 0.02], "O112": [-0.05, -5.25, -0.58], "O125": [5.5, -0.27, -1.19], "O248": [-2.84, -4.24, -2.66], "O123": [-3.5, 4.47, -1.12], "Si158": [0.61, 4.49, -3.63], "Hf9": [-1.79, 5.48, -1.79], "O230": [-2.43, 4.43, -3.56], "O150": [5.23, 0.83, -3.36], "O188": [-0.21, -5.48, -3.1], "O203": [-5.0, 2.79, -2.68]}}, "change of HSE06's formation energy in a cell of twice the area, eV": -0.01, "higher_forms_without_the_electronic_search": {"r²SCAN": [{"eV_higher": 0.08, "net_spin_moment_mu_B": 0, "new_bonds_angstrom": {"Hf5–O95": 2.79, "Hf12–O52": 2.46}, "broken_bonds_angstrom": {"Hf12–O108": 2.92}}]}}], "to_add_to_HSE06's_formation_energies_eV": {"with O from orthorhombic HfO₂ that is in equilibrium with the element Hf": -5.42}, "agreement_of_the_functionals": {"formation_energies_of_one_sign": "4 of 5"}, "run_times": ["r²SCAN relaxation in our DFT code, 20 runs (260 to 261 atoms): 95 to 1,772 s each on 16 vCPUs (AMD EPYC, AMD EPYC 9755, Intel Xeon, Intel Xeon Platinum 8488C).", "search of the defect's forms with the learned potential PET-MAD, 2 runs (260 atoms): 249 to 363 s each on 16 vCPUs (AMD EPYC).", "r²SCAN single point with a search for lower states in our DFT code, 6 runs (260 to 261 atoms): 261 to 1,276 s each on 16 vCPUs (AMD EPYC, AMD EPYC 9755, Intel Xeon).", "r²SCAN rough single points on the proposed forms in our DFT code (260 atoms): 136 s on 16 vCPUs (AMD EPYC).", "relaxations with a learned potential, and not DFT, 10 runs (260 atoms): 7 to 20 s each on one shared H100.", "HSE06 relaxation in our DFT code, 5 runs (260 to 261 atoms): 481 to 1,615 s each on 32 vCPUs (AMD EPYC, AMD EPYC 9755).", "HSE06 single point with a search for lower states in our DFT code (261 atoms): 63 s on one H200.", "HSE06 relaxation in our DFT code, 7 runs (260 to 521 atoms): 24 to 152 s each on one H100.", "HSE06 single point with a search for lower states in our DFT code, 13 runs (260 atoms): 1,162 to 3,778 s each on 32 vCPUs (AMD EPYC, AMD EPYC 9755, Intel Xeon).", "HISS single point with a search for lower states in our DFT code, 5 runs (260 atoms): 1,473 to 2,846 s each on 32 vCPUs (AMD EPYC, AMD EPYC 9755, Intel Xeon).", "HISS single point with a search for lower states in our DFT code (261 atoms): 75 s on one H200.", "TASK single point with a search for lower states in our DFT code, 6 runs (260 to 261 atoms): 414 to 1,289 s each on 16 vCPUs (AMD EPYC, Intel Xeon 6975P-C).", "HSE06 relaxation in our DFT code (522 atoms): 42 s on one H200."]}